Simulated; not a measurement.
{"formula": "SrTiO3", "space_group": "Pm-3m", "property": "relaxed structure and ground state", "method": {"name": "BLYP", "program": "dft", "in_general": "The crystal is relaxed with density functional theory in a plane-wave PAW code, using BLYP, a GGA functional, with spin. DFT starts from a learned potential's guess (PET-MAD or PET-OMat) where that lies near the starting structure, and from the starting structure too where the guess goes far. A few collinear magnetic orders are tried wherever a moment survives, and the relaxation keeps the starting symmetry unless such an order lowers it. All this is at 0 K, for perfectly ordered crystals, without zero-point energy, spin–orbit coupling, a Hubbard U or long-range dispersion forces."}, "values": {"volume_Å3_per_atom": 12.54, "density_g_per_cm3": 4.86, "formation_energy_eV_per_atom": -3.261, "band_gap_eV": 1.81, "least_direct_gap_eV": 2.17, "magnetic_order": "none"}, "structure": {"cell": {"a": 3.972}, "sites": [["Sr", "1a", 0, 0, 0], ["Ti", "1b", 0.5, 0.5, 0.5], ["O", "3c", 0, 0.5, 0.5]], "relaxed_in": "BLYP", "starting_structure": "a measured one from the Crystallography Open Database", "before_relaxation": {"space_group": "Pm-3m", "cell": {"a": 3.905}, "sites": [["Sr", "1a", 0, 0, 0], ["Ti", "1b", 0.5, 0.5, 0.5], ["O", "3c", 0, 0.5, 0.5]]}}, "measured": ["Measured at an unlisted temperature: a = 3.905 Å (Longo et al., Physical Chemistry Chemical Physics, 2010; COD 7212245). The relaxed volume is 5.2% larger."], "notes_on_the_results": {"notes": ["Relaxed SrTiO₃: space group Pm-3m, 5 atoms in the primitive cell, 12.54 Å³ per atom, 4.86 g/cm³", "Neighbours: Sr has 12 O at 2.81 Å [SrO₁₂ cuboctahedron]. Ti has 6 O at 1.99 Å [TiO₆ octahedron]. O has 2 Ti at 1.99 Å (180° apart) and 4 Sr at 2.81 Å. The shortest Sr–Ti distance is 3.44 Å, Sr–Sr 3.97 Å and Ti–Ti 3.97 Å.", "Formation energy: −3.261 eV per atom, from fcc Sr (space group Fm-3m), hcp Ti (space group P6_3/mmc) and O₂ molecules.", "Magnetism: no moments survive from a start with parallel spins.", "Band gap (BLYP): 1.81 eV, indirect, from R to Γ. The least direct gap is 2.17 eV, at Γ."]}, "run_times": {"this_calculation": ["BLYP single point, 2 runs (5 atoms): 2 s (686 k-points) and 8 s (128 k-points, spin-polarised) on 4 vCPUs (Intel Xeon).", "BLYP relaxation (5 atoms, 128 k-points, 5 steps): 3 s on 4 vCPUs (Intel Xeon).", "BLYP single point with band energies, 2 runs (5 atoms, 128 k-points): 2 s (bands at 44 k-points) and 2 s (bands at 4 k-points) on 4 vCPUs (Intel Xeon).", "Together these used 68 vCPU-seconds."]}}